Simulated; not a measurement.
{"material": "amorphous In₈₃Si₉Al₈ oxide", "family": "amorphous oxide semiconductors", "design": {"base": "In", "second": "Si", "second_percent": 9, "third": "Al", "third_percent": 8, "fourth": null, "fourth_percent": 0}, "nominal_atomic_percent": {"Al": 3.14, "In": 32.61, "O": 60.71, "Si": 3.54}, "method": "One cell of this glass, which learned potentials quenched from the melt and DFT then relaxed. One cell's values scatter about the glass's. Springs kept the hot anions from pairing. So fast a quench leaves more disorder than a real glass has, and the composition may really crystallise or unmix. VASP then calculated the cells in r²SCAN+rVV10 at one k-point, without spin. A cell counts as relaxed if no force is over 0.15 eV/Å. A learned potential proposes how the ions follow a strain or a field, and directions in which it slides are pinned. That can leave one cell's modulus a fifth too high. The moduli are Voigt's averages, an upper bound. Neighbours are counted within 1.32 times the cation's usual distance to its three nearest anions, and their means are over the cations. The mean bond length averages each kind of bond's median. The formation energy is from the elements' crystals and molecules, whose runs had their own cutoff and k-meshes, with no correction. The electrons' responses are plain r²SCAN's. ε∞ is from our DFT code, by perturbation theory on a 3×3×3 mesh, with the cells as VASP had relaxed them. The ions' part of κ is VASP's, with Born charges from a finite field at one k-point. The spectrum is VASP's, of independent electrons on a 3×3×3 mesh, with the empty bands raised by HSE06's shift. Tauc's line is fitted where α is 30,000 to 200,000 per cm, and no gap is given where it ends well below the cells' lowest transitions. The index is at 633 nm, from our DFT code's ε∞, with that spectrum's dispersion.", "check_against_measurements": {"summary": "Against measurements on dense films and bulk glasses of oxides and oxynitrides, this method's mean error, and its root-mean-square error in a change, were: density 1% low and 5% (45 cases); Young's modulus 18% low and 21% (29 cases); index 1% high and 3% (34 cases); dielectric constant κ 3% low and 37% (76 cases); Tauc gap 13% low and 23% (31 cases, and 1 with no value). Over amorphous materials of all sorts, they were 1% high and 2% for 50 bond lengths, and 1% high and 13% for 53 coordination numbers. No formation energy or thermal conductivity was compared. Those cases had ε∞ from VASP's finite field at one k-point, so the index and κ with our DFT code's ε∞ haven't been compared with measurements.", "properties": {"density": {"bar": "met", "least_change_taken_as_resolved": "12%"}, "Young's modulus": {"bar": "missed, with an error in a change of 21% (23% among films), against a bar of 11% and 64% for predicting no change", "least_change_taken_as_resolved": "26%"}, "refractive index": {"bar": "missed, with an error in a change of 4.1% among films, against a bar of 3.5% and 19% for predicting no change", "least_change_taken_as_resolved": "7%"}, "dielectric constant κ": {"bar": "missed, with an error in a change of 37% (45% among films), against a bar of 15% and 90% for predicting no change", "least_change_taken_as_resolved": "57%"}, "mean bond length": {"bar": "missed, with an error in a change of 2.7% among films, against a bar of 2% and 22% for predicting no change", "least_change_taken_as_resolved": "4%"}, "mean coordination number": {"bar": "missed, with an error in a change of 13% (15% among films), against a bar of 10% and 69% for predicting no change", "least_change_taken_as_resolved": "17%"}}}, "atoms_in_the_cell": {"Al": 3, "In": 33, "O": 62, "Si": 4}, "density_g_per_cm3": 6.468, "youngs_modulus_gpa": 109.528, "mean_coordination": 5.625, "mean_bond_length_angstrom": 2.121, "formation_energy_ev_per_atom": -2.042, "static_dielectric_constant": 16.165, "refractive_index": 2.102, "bulk_modulus_gpa": 108.592, "shear_modulus_gpa": 41.117, "electronic_dielectric_constant": 4.208, "hse06_gap_between_levels_at_gamma_ev": 2.481, "failures": [], "structure_from_the_learned_potential": {"cubic_cell_side_angstrom": 10.873, "positions_angstrom": {"Al": [[6.089, 1.431, 7.073], [9.521, 9.223, 7.174], [3.479, 5.189, 2.765]], "In": [[5.257, 2.697, 2.732], [9.997, 8.255, 1.62], [6.104, 4.539, 5.28], [5.85, 1.633, 10.313], [10.28, 3.55, 4.165], [6.822, 8.385, 10.307], [8.563, 4.475, 8.971], [2.66, 2.504, 4.979], [3.59, 7.233, 5.365], [0.952, 4.406, 7.683], [0.723, 5.031, 0.958], [6.021, 7.848, 2.656], [8.451, 3.086, 1.087], [9.756, 7.427, 9.57], [6.333, 5.357, 0.323], [6.473, 7.337, 7.142], [3.66, 7.056, 10.316], [6.928, 10.622, 1.905], [4.156, 9.47, 7.816], [8.561, 10.869, 9.547], [1.398, 10.172, 10.165], [5.033, 10.333, 4.672], [9.244, 6.178, 6.266], [0.157, 2.389, 10.081], [2.754, 8.12, 2.404], [1.284, 10.122, 4.753], [8.78, 9.267, 4.285], [2.901, 1.374, 8.043], [10.645, 1.454, 6.833], [10.674, 0.792, 1.972], [3.074, 0.44, 2.007], [3.381, 3.587, 0.139], [4.438, 4.317, 7.932]], "O": [[6.706, 10.504, 10.653], [5.276, 7.999, 8.839], [8.184, 0.561, 3.413], [4.273, 6.911, 3.281], [2.336, 9.579, 1.105], [10.692, 6.798, 0.398], [6.769, 1.865, 1.431], [7.105, 3.614, 10.24], [2.305, 3.959, 1.958], [2.117, 8.105, 9.383], [4.883, 4.52, 1.621], [8.294, 8.781, 8.713], [0.197, 6.467, 5.481], [3.319, 10.598, 9.289], [4.935, 10.0, 2.376], [4.57, 0.482, 6.874], [1.468, 0.875, 3.389], [2.317, 5.864, 4.19], [0.038, 5.276, 3.024], [6.938, 1.196, 8.566], [2.464, 8.522, 6.784], [1.6, 4.019, 9.929], [10.049, 5.762, 8.193], [0.833, 7.795, 3.214], [3.084, 9.202, 4.279], [5.146, 8.651, 6.103], [7.76, 8.647, 1.385], [7.917, 5.067, 1.95], [9.414, 0.022, 7.682], [4.257, 2.57, 9.279], [5.758, 3.139, 6.796], [2.794, 3.313, 7.116], [8.969, 7.253, 3.318], [5.431, 7.313, 0.661], [6.688, 6.187, 3.993], [1.309, 1.124, 0.556], [9.173, 2.07, 5.338], [2.676, 6.364, 1.19], [0.038, 8.248, 7.865], [0.76, 3.351, 5.644], [6.854, 0.733, 5.637], [2.028, 6.147, 7.675], [6.769, 9.262, 3.958], [4.181, 4.007, 4.118], [9.357, 1.294, 0.106], [7.773, 6.408, 9.986], [10.2, 9.882, 2.812], [4.854, 5.9, 6.478], [4.489, 5.221, 9.806], [8.374, 8.116, 6.231], [9.987, 2.668, 2.403], [4.134, 1.267, 3.927], [10.149, 3.099, 8.133], [4.226, 1.825, 1.002], [0.929, 0.982, 8.722], [10.325, 9.738, 5.6], [10.272, 9.429, 10.545], [7.459, 5.441, 7.114], [8.734, 4.907, 4.599], [1.752, 0.834, 6.139], [6.941, 2.885, 4.086], [9.895, 4.081, 10.779]], "Si": [[1.582, 7.681, 7.877], [8.163, 5.837, 3.361], [0.769, 6.363, 3.992], [7.801, 1.58, 4.612]]}}, "structure_relaxed_by_dft": {"cubic_cell_side_angstrom": 10.849, "positions_angstrom": {"Al": [[6.088, 1.411, 7.044], [9.483, 9.206, 7.174], [3.477, 5.188, 2.757]], "In": [[5.25, 2.689, 2.725], [10.04, 8.266, 1.641], [6.107, 4.521, 5.264], [5.818, 1.615, 10.287], [10.285, 3.532, 4.145], [6.809, 8.352, 10.299], [8.541, 4.453, 8.93], [2.649, 2.51, 4.955], [3.563, 7.194, 5.381], [0.959, 4.395, 7.661], [0.713, 5.013, 0.959], [6.04, 7.792, 2.664], [8.418, 3.082, 1.076], [9.729, 7.392, 9.562], [6.311, 5.331, 0.314], [6.471, 7.313, 7.137], [3.653, 7.032, 10.29], [6.856, 10.583, 1.905], [4.164, 9.448, 7.808], [8.528, 10.833, 9.552], [1.389, 10.158, 10.14], [4.975, 10.293, 4.679], [9.249, 6.177, 6.247], [0.143, 2.388, 10.042], [2.827, 8.144, 2.389], [1.23, 10.124, 4.687], [8.741, 9.276, 4.287], [2.893, 1.362, 8.012], [10.617, 1.418, 6.815], [10.636, 0.805, 1.956], [3.038, 0.468, 2.005], [3.36, 3.571, 0.131], [4.444, 4.296, 7.915]], "O": [[6.654, 10.461, 10.627], [5.257, 7.96, 8.834], [8.184, 0.554, 3.371], [4.282, 6.885, 3.306], [2.211, 9.594, 1.151], [10.66, 6.774, 0.411], [6.746, 1.845, 1.429], [7.073, 3.587, 10.205], [2.298, 3.954, 1.956], [2.087, 8.088, 9.393], [4.88, 4.509, 1.624], [8.262, 8.745, 8.689], [0.214, 6.529, 5.459], [3.327, 10.572, 9.287], [4.847, 9.919, 2.333], [4.566, 0.469, 6.839], [1.449, 0.966, 3.394], [2.318, 5.828, 4.188], [0.03, 5.275, 3.017], [6.916, 1.17, 8.548], [2.467, 8.518, 6.796], [1.589, 4.022, 9.887], [10.05, 5.743, 8.172], [0.88, 7.773, 3.163], [3.046, 9.19, 4.295], [5.139, 8.609, 6.093], [7.764, 8.635, 1.392], [7.906, 5.069, 1.944], [9.373, 0.025, 7.693], [4.24, 2.553, 9.248], [5.765, 3.12, 6.776], [2.8, 3.306, 7.089], [8.966, 7.263, 3.319], [5.422, 7.288, 0.674], [6.709, 6.177, 4.007], [1.305, 1.159, 0.545], [9.184, 2.042, 5.3], [2.691, 6.359, 1.202], [0.026, 8.236, 7.859], [0.768, 3.381, 5.639], [6.857, 0.72, 5.607], [2.041, 6.143, 7.658], [6.727, 9.279, 3.925], [4.185, 3.995, 4.114], [9.327, 1.289, 0.12], [7.749, 6.375, 9.947], [10.255, 9.88, 2.88], [4.857, 5.873, 6.47], [4.479, 5.2, 9.789], [8.348, 8.103, 6.212], [9.97, 2.687, 2.373], [4.133, 1.254, 3.91], [10.113, 3.078, 8.101], [4.21, 1.821, 0.993], [0.927, 0.962, 8.699], [10.281, 9.757, 5.613], [10.236, 9.416, 10.544], [7.461, 5.419, 7.092], [8.749, 4.894, 4.596], [1.747, 0.829, 6.113], [6.949, 2.881, 4.06], [9.86, 4.078, 10.739]], "Si": [[1.574, 7.674, 7.873], [8.184, 5.829, 3.359], [0.784, 6.363, 3.971], [7.803, 1.569, 4.581]]}}, "run_times": ["r²SCAN response to a field in our DFT code, 4 runs (99 to 102 atoms): 26 to 33 s each on one H100."]}